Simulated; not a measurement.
{"material": "amorphous SiO₂/largely crystalline HfO₂ with an oxide layer of 75% Ta and 25% Sr", "family": "dipole layers between amorphous silica and largely crystalline hafnia", "design": {"dopant": "Ta", "codopant": "Sr", "share": 25}, "added_cations_1e14_per_cm2": {"Sr": 1.81, "Ta": 5.44}, "method": "Learned potentials made this structure. NEP89 quenched the two films, and PET-MAD relaxed them, and then, with every mass set to 25 u, melted the middle of the stack at 5000 K, held it at 3200 K for 4.5 ps, cooled it to 1400 K in 9 ps and then to 100 K, and relaxed it. r²SCAN at 500 eV (PAW, Γ point, dipole correction) then relaxed it for up to 12 steps, towards 0.12 eV/Å. Atoms tagged 0 stayed where the potentials put them, and those tagged 2 moved as one body. The undoped stacks' and crystalline oxides' values were calculated beforehand in the DFT code, with the same PAW files. A threshold shift is the vacuum step of a blank, which is the same stack with a layer of HfO₂, less this stack's.", "check_against_measurements": "This method missed its check: for six elements, differences between mean shifts were 0.32 V off, where 0.25 was allowed and predicting no change gives 0.44. That supports a large change's direction, and not its size. The other quantities are unchecked. Measured with Sr alone, in other stacks: the most negative of five caps of unknown dose (Kirsch et al., Applied Physics Letters, 2008), whose shifts were 0.25 to 0.6 V in size (Sivasubramani et al., VLSI Symposium 2007).", "limits": "There is no silicon channel, gate metal or fixed charge, and the layer was put at the interface by hand. The potentials have no explicit long-range electrostatics. PET-MAD's energies favour large dipoles more than r²SCAN's do, so it probably exaggerates differences between layers. The slab's free faces can set its gap. The melt's height is fixed by an assumed volume for each oxide, which the added thickness mostly repeats.", "note": "This is one small glass. Its step scatters from glass to glass by 0.6 to 1.2 V, depending on the layer, so only the mean of many is a prediction. A state's shares are as the DFT code divides it among the atoms, and another division would give other shares.", "zero_of_the_shifts": "The blank only adds HfO₂ to HfO₂, which should shift nothing, yet its vacuum step lies 0.26 ± 0.05 V from that of the stack with no layer, for an unknown cause. So the zero of these shifts is unsure by about that much, and those from the blank were mostly more negative than the measured ones.", "threshold_shift_of_all_cells_V": {"mean": -0.465, "standard_error": 0.065, "cells": 127, "mean_from_the_stack_with_no_layer": -0.205}, "r2SCAN": {"vacuum_step_hafnia_less_silica_eV": -0.259, "slab_gap_eV": 3.508, "highest_filled_state_shares": {"Si": 0.0, "O": 0.95, "Hf": 0.05, "Ta": 0.0, "Sr": 0.0}, "lowest_empty_state_shares": {"Si": 0.01, "O": 0.37, "Hf": 0.05, "Ta": 0.56, "Sr": 0.0}, "threshold_shift_V": -1.607, "largest_force_left_eV_per_angstrom": 0.075, "dopants": {"Sr": {"effective_coordination_number": 5.38, "oxygen_bond_angstrom": 2.535, "share_of_its_oxygens_on_Si": 0.36, "share_of_its_oxygens_on_Hf": 0.45}, "Ta": {"effective_coordination_number": 4.9, "oxygen_bond_angstrom": 1.93, "share_of_its_oxygens_on_Si": 0.31, "share_of_its_oxygens_on_Hf": 0.5}}, "Si_O_Si_bridges": 42, "oxygens_on_one_Si": 12, "O_O_bonds": 0}, "structure_from_the_learned_potentials": {"cell_angstrom": [10.5, 10.5, 30.0], "elements": "Si O O O O Si O Si O O O O O O O O Si O O O O Si Si O Si Si Si Si O O O O O O O O O Si O O O Si Si O O O Si O Si Si Si Si O O Si O O O O O O O Si Si O O Si Si O Si O O O O O O O Hf O O O O O O Hf Hf Hf Hf Hf Hf Hf O O Hf Hf Hf Hf Hf Hf Hf Hf Hf Hf O O O O O Hf O O O Hf O O Hf O O O O O O O O O O O O O Hf O O Hf O O O O O Hf O O O O O O O O O O Ta Ta O O O Ta Ta O Sr O Sr Ta O O O O O O Ta O", "tags": "0000011001100101111111111000100010000001101111100111010010010100111111102211121211121211122221211111122122122111212211122212221222112222111221121111111111111111111111111", "positions_angstrom": [[9.438, 1.567, 7.549], [3.667, 6.087, 7.708], [10.252, 8.343, 5.928], [7.912, 2.169, 7.701], [0.241, 3.894, 8.83], [10.284, 9.386, 12.018], [7.141, 2.6, 11.71], [0.986, 3.529, 7.456], [6.335, 0.138, 7.463], [6.535, 5.862, 11.845], [6.023, 0.275, 11.559], [3.45, 8.221, 9.231], [4.907, 9.695, 5.571], [1.998, 2.494, 13.237], [9.073, 8.654, 8.427], [2.288, 6.81, 12.687], [1.742, 5.46, 12.035], [9.752, 2.681, 12.903], [0.832, 5.653, 10.732], [6.515, 9.426, 13.815], [1.345, 9.21, 12.291], [6.167, 7.085, 10.883], [8.476, 3.436, 12.162], [9.399, 9.262, 13.429], [10.143, 4.959, 9.883], [6.342, 1.71, 7.818], [2.511, 9.424, 8.641], [1.383, 8.343, 6.132], [10.181, 0.35, 11.307], [2.467, 2.821, 7.579], [5.47, 8.047, 7.511], [5.261, 2.635, 7.002], [8.021, 4.466, 13.335], [9.355, 0.16, 6.768], [1.267, 4.969, 6.782], [10.402, 2.577, 6.693], [9.43, 6.233, 9.168], [3.481, 10.419, 5.983], [10.253, 1.352, 8.942], [1.749, 10.269, 9.747], [5.285, 6.454, 9.698], [2.72, 5.62, 6.462], [2.788, 2.736, 11.775], [9.093, 4.179, 10.852], [5.936, 1.886, 9.423], [5.386, 8.218, 11.724], [0.584, 3.257, 13.669], [7.583, 8.795, 6.183], [6.082, 9.27, 6.648], [5.855, 1.803, 11.04], [5.521, 9.612, 12.555], [8.978, 7.7, 9.699], [2.229, 6.995, 5.698], [6.586, 8.914, 18.628], [9.071, 9.065, 6.839], [2.196, 9.582, 5.413], [0.453, 3.378, 15.28], [1.453, 8.596, 7.738], [3.56, 4.339, 5.795], [7.455, 7.743, 10.207], [3.37, 10.364, 7.623], [9.824, 8.236, 10.972], [4.518, 7.212, 8.52], [3.714, 2.834, 6.482], [9.157, 1.873, 17.289], [1.702, 2.115, 10.72], [6.697, 3.711, 17.155], [6.959, 5.675, 13.388], [1.825, 1.394, 17.573], [0.708, 0.933, 10.178], [2.873, 4.36, 11.661], [3.457, 1.497, 5.552], [0.317, 9.734, 22.561], [3.822, 1.96, 22.769], [1.561, 8.909, 14.868], [1.586, 9.608, 18.702], [5.619, 3.261, 20.938], [7.32, 0.488, 24.15], [3.994, 8.587, 18.833], [7.316, 9.734, 22.562], [8.948, 8.735, 21.012], [5.962, 2.257, 17.073], [1.929, 3.252, 20.876], [5.568, 6.895, 24.58], [9.136, 7.073, 18.286], [3.82, 0.486, 24.148], [9.893, 3.662, 16.955], [5.725, 2.012, 19.307], [2.276, 7.386, 19.079], [2.068, 8.325, 23.045], [9.069, 3.078, 23.065], [9.067, 4.452, 24.534], [2.07, 1.638, 24.585], [7.248, 9.748, 20.38], [5.569, 8.325, 23.045], [0.261, 9.391, 20.335], [5.543, 7.13, 19.126], [7.437, 4.753, 20.445], [5.213, 9.607, 17.208], [3.797, 4.582, 20.352], [3.992, 9.934, 20.414], [7.318, 5.744, 24.16], [3.818, 5.745, 24.159], [5.624, 8.437, 20.884], [9.068, 6.894, 24.58], [5.567, 9.699, 24.512], [3.926, 7.519, 14.559], [2.066, 4.452, 24.534], [5.57, 3.077, 23.066], [5.263, 7.542, 16.861], [10.338, 10.213, 16.501], [0.008, 0.88, 19.89], [0.318, 5.744, 24.158], [1.988, 5.733, 20.378], [3.817, 4.485, 22.58], [0.32, 0.488, 24.148], [4.623, 0.459, 18.552], [2.644, 0.835, 20.496], [0.285, 7.512, 19.386], [0.318, 4.486, 22.579], [5.568, 4.453, 24.534], [7.319, 4.487, 22.579], [3.501, 10.149, 16.267], [0.319, 1.963, 22.77], [9.072, 9.697, 24.513], [2.067, 6.894, 24.578], [5.658, 5.39, 14.275], [3.819, 7.208, 22.763], [0.318, 7.208, 22.762], [9.069, 8.324, 23.045], [9.034, 3.455, 20.986], [9.165, 5.812, 20.103], [2.071, 3.077, 23.065], [9.07, 1.637, 24.587], [7.318, 7.208, 22.762], [7.321, 1.962, 22.771], [1.874, 7.796, 17.091], [5.52, 4.778, 16.835], [0.243, 4.634, 20.506], [5.572, 1.637, 24.587], [2.07, 9.7, 24.513], [2.19, 8.566, 20.892], [0.464, 3.519, 18.766], [3.814, 9.733, 22.56], [7.054, 3.641, 18.783], [7.547, 0.791, 19.03], [4.338, 2.253, 11.574], [3.997, 9.903, 13.062], [8.035, 4.081, 16.359], [8.104, 8.696, 14.708], [1.685, 9.744, 16.826], [5.588, 5.727, 20.599], [7.311, 6.311, 18.68], [3.027, 5.18, 15.821], [1.514, 1.842, 19.395], [4.599, 6.114, 15.709], [5.685, 0.545, 20.807], [0.92, 6.409, 15.372], [7.697, 7.016, 13.951], [3.581, 2.781, 16.576], [2.712, 8.555, 13.484], [0.779, 4.832, 13.218], [3.833, 6.016, 18.793], [3.876, 3.094, 18.99], [8.896, 7.86, 16.185], [7.305, 10.008, 16.198], [9.198, 9.254, 18.678], [8.658, 0.122, 17.476], [10.135, 5.658, 17.294]]}, "structure_after_r2SCAN": {"cell_angstrom": [10.5, 10.5, 30.0], "elements": "Si O O O O Si O Si O O O O O O O O Si O O O O Si Si O Si Si Si Si O O O O O O O O O Si O O O Si Si O O O Si O Si Si Si Si O O Si O O O O O O O Si Si O O Si Si O Si O O O O O O O Hf O O O O O O Hf Hf Hf Hf Hf Hf Hf O O Hf Hf Hf Hf Hf Hf Hf Hf Hf Hf O O O O O Hf O O O Hf O O Hf O O O O O O O O O O O O O Hf O O Hf O O O O O Hf O O O O O O O O O O Ta Ta O O O Ta Ta O Sr O Sr Ta O O O O O O Ta O", "tags": "0000011001100101111111111000100010000001101111100111010010010100111111102211121211121211122221211111122122122111212211122212221222112222111221121111111111111111111111111", "positions_angstrom": [[9.438, 1.567, 7.549], [3.667, 6.087, 7.708], [10.252, 8.343, 5.928], [7.912, 2.169, 7.701], [0.241, 3.894, 8.83], [10.469, 9.302, 11.985], [7.222, 2.472, 11.663], [0.986, 3.529, 7.456], [6.335, 0.138, 7.463], [6.643, 5.751, 11.737], [6.081, 0.157, 11.461], [3.45, 8.221, 9.231], [4.907, 9.695, 5.571], [2.092, 2.355, 13.134], [9.073, 8.654, 8.427], [2.356, 6.685, 12.632], [1.809, 5.353, 11.972], [9.839, 2.549, 12.802], [0.869, 5.61, 10.703], [6.733, 9.329, 13.686], [1.536, 9.13, 12.221], [6.228, 7.018, 10.858], [8.554, 3.317, 12.104], [9.596, 9.092, 13.38], [10.148, 4.956, 9.876], [6.342, 1.71, 7.818], [2.511, 9.424, 8.641], [1.383, 8.343, 6.132], [10.279, 0.287, 11.323], [2.467, 2.821, 7.579], [5.47, 8.047, 7.511], [5.261, 2.635, 7.002], [8.111, 4.337, 13.276], [9.355, 0.16, 6.768], [1.267, 4.969, 6.782], [10.402, 2.577, 6.693], [9.43, 6.233, 9.168], [3.481, 10.419, 5.983], [10.253, 1.352, 8.942], [1.76, 10.266, 9.731], [5.337, 6.443, 9.651], [2.72, 5.62, 6.462], [2.865, 2.654, 11.69], [9.121, 4.124, 10.814], [5.943, 1.856, 9.404], [5.404, 8.101, 11.728], [0.678, 3.096, 13.571], [7.583, 8.795, 6.183], [6.082, 9.27, 6.648], [5.917, 1.703, 11.012], [5.646, 9.514, 12.521], [9.016, 7.703, 9.704], [2.229, 6.995, 5.698], [6.853, 8.57, 18.48], [9.071, 9.065, 6.839], [2.196, 9.582, 5.413], [0.58, 3.142, 15.174], [1.453, 8.596, 7.738], [3.56, 4.339, 5.795], [7.51, 7.763, 10.257], [3.37, 10.364, 7.623], [9.958, 8.2, 10.91], [4.518, 7.212, 8.52], [3.714, 2.834, 6.482], [9.389, 1.592, 17.209], [1.743, 2.111, 10.629], [6.865, 3.396, 16.994], [7.038, 5.532, 13.288], [2.068, 1.067, 17.417], [0.726, 0.924, 10.164], [2.949, 4.274, 11.569], [3.457, 1.497, 5.552], [0.556, 9.386, 22.408], [4.061, 1.613, 22.616], [1.718, 8.72, 14.778], [1.833, 9.308, 18.591], [5.854, 2.93, 20.78], [7.56, 0.14, 23.997], [4.234, 8.257, 18.7], [7.555, 9.386, 22.41], [9.181, 8.389, 20.852], [6.141, 1.938, 16.917], [2.155, 2.928, 20.726], [5.807, 6.547, 24.428], [9.321, 6.813, 18.214], [4.059, 0.139, 23.995], [10.055, 3.405, 16.858], [5.942, 1.678, 19.167], [2.503, 7.07, 18.934], [2.308, 7.978, 22.892], [9.308, 2.731, 22.912], [9.306, 4.105, 24.381], [2.309, 1.29, 24.432], [7.472, 9.426, 20.248], [5.808, 7.977, 22.892], [0.5, 9.088, 20.203], [5.772, 6.796, 18.998], [7.658, 4.422, 20.3], [5.429, 9.293, 17.099], [4.018, 4.255, 20.205], [4.203, 9.607, 20.288], [7.557, 5.397, 24.007], [4.057, 5.397, 24.006], [5.868, 8.108, 20.733], [9.307, 6.546, 24.427], [5.806, 9.351, 24.359], [4.061, 7.296, 14.466], [2.306, 4.105, 24.381], [5.809, 2.729, 22.913], [5.486, 7.239, 16.722], [10.554, 9.938, 16.394], [0.245, 0.586, 19.74], [0.557, 5.396, 24.005], [2.214, 5.406, 20.217], [4.056, 4.137, 22.427], [0.559, 0.14, 23.995], [4.834, 0.125, 18.434], [2.853, 0.509, 20.378], [0.517, 7.211, 19.239], [0.557, 4.138, 22.426], [5.807, 4.105, 24.381], [7.558, 4.139, 22.426], [3.743, 9.83, 16.125], [0.558, 1.615, 22.617], [9.311, 9.35, 24.36], [2.306, 6.546, 24.426], [5.716, 5.174, 14.109], [4.058, 6.861, 22.61], [0.557, 6.86, 22.609], [9.308, 7.976, 22.892], [9.261, 3.131, 20.814], [9.39, 5.511, 19.985], [2.31, 2.729, 22.912], [9.309, 1.289, 24.434], [7.557, 6.86, 22.609], [7.56, 1.615, 22.618], [2.118, 7.533, 16.958], [5.679, 4.449, 16.637], [0.462, 4.32, 20.363], [5.811, 1.29, 24.434], [2.309, 9.352, 24.36], [2.431, 8.229, 20.743], [0.712, 3.219, 18.613], [4.053, 9.385, 22.407], [7.234, 3.333, 18.618], [7.749, 0.486, 18.9], [4.406, 2.149, 11.543], [4.16, 9.822, 13.103], [8.208, 3.759, 16.206], [8.278, 8.512, 14.627], [1.918, 9.504, 16.722], [5.8, 5.397, 20.47], [7.526, 5.957, 18.559], [3.144, 4.93, 15.711], [1.76, 1.534, 19.26], [4.725, 5.849, 15.605], [5.906, 0.216, 20.673], [1.053, 6.231, 15.276], [7.756, 6.866, 13.867], [3.776, 2.522, 16.422], [2.897, 8.409, 13.424], [0.86, 4.675, 13.138], [4.067, 5.686, 18.633], [4.074, 2.76, 18.851], [9.08, 7.635, 16.072], [7.501, 9.765, 16.088], [9.444, 8.994, 18.571], [8.882, -0.155, 17.372], [10.276, 5.401, 17.182]]}, "run_times": ["melt and quench of 2 cells with the learned potential PET-MAD, 64 runs (169 atoms): 2,132 to 3,980 s each on 4 vCPUs (AMD EPYC, Intel Xeon).", "r²SCAN relaxation, 128 runs (169 atoms): 130 to 752 s each on 16 vCPUs (AMD EPYC, Intel Xeon).", "HSE06 single point, 4 runs (169 atoms): 419 to 652 s each on 16 vCPUs (AMD EPYC)."]}